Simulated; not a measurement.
{"formula": "C6H16CdN2O11", "space_group": "C2/c", "property": "band gap under pressure", "method": {"name": "r²SCAN+rVV10, from cells of slightly less and more volume with the shape and atoms relaxed, at 0 K", "program": "dft", "known_error": "In our tests of r²SCAN on nine mostly stiff crystals without moments, the gap's dE/d ln V was on average 1.0 eV from the measured one and its dE/dP 7 meV per GPa, though a soft crystal's error per GPa can be many times that."}, "notes": ["Its molecules, chains or layers are only weakly bound to one another, so the modulus, and any slope per GPa, is rough.", "The remaining notes are on the crystal's structure and ground state.", "The gap in r²SCAN+rVV10 is typically 20 to 30% too narrow, by our tests."], "caution": "Some of these results are doubtful; see the notes after them.", "structure": {"cell": {"a": 6.875, "b": 7.855, "c": 22.905, "beta": 94.4}, "sites": [["N", "8f", 0.1652, 0.1065, 0.4438], ["H", "8f", 0.0207, 0.1157, 0.4501], ["H", "8f", 0.0803, 0.0487, 0.2268], ["H", "8f", 0.0988, 0.0729, 0.8795], ["H", "8f", 0.1415, 0.4262, 0.9327], ["H", "8f", 0.1522, 0.3026, 0.1875], ["H", "8f", 0.169, 0.403, 0.0829], ["H", "8f", 0.2287, 0.1418, 0.1516], ["H", "8f", 0.2329, 0.428, 0.3942], ["Cd", "4e", 0, 0.6966, 0.25], ["C", "8f", 0.183, 0.4076, 0.6505], ["C", "8f", 0.2045, 0.3072, 0.5221], ["C", "8f", 0.2258, -0.0032, 0.3986], ["O", "4e", 0, 0.9746, 0.25], ["O", "8f", 0.0256, 0.314, 0.5247], ["O", "8f", 0.0929, 0.5008, 0.6852], ["O", "8f", 0.1974, 0.2504, 0.656], ["O", "8f", 0.2109, 0.1862, 0.1914], ["O", "8f", 0.2446, 0.0399, 0.0878]], "relaxed_in": "r²SCAN+rVV10", "starting_structure": "a measured one from the Crystallography Open Database"}, "values": {"gap_slope_with_pressure_meV_per_GPa": -8.7, "gap_slope_with_log_volume_eV": 0.16, "least_direct_gap_slope_with_log_volume_eV": 0.14, "hydrostatic_bulk_modulus_GPa": 18.9}, "ground_state": {"method": "r²SCAN+rVV10", "program": "dft", "energy_above_hull_meV_per_atom": 83, "band_gap_eV": 4.07, "magnetic_order": "none"}, "notes_on_the_results": {"notes": ["With 2% less and more volume (steps of 0.02 in ln V), and the shape and atoms relaxed, the pressure changes by +0.41 and −0.35 GPa, which is a bulk modulus of 18.9 GPa. Each 1% of volume changes a by 0.41%, b by 0.27% and c by 0.27%, and the angles too.", "The r²SCAN+rVV10 gap changes by −3 meV when squeezed and by +4 meV when stretched, so dE/d ln V is 0.16 eV and dE/dP is −8.7 meV per GPa.", "The least direct gap changes by −4 meV when squeezed and by +1 meV when stretched, so its dE/d ln V is 0.14 eV and its dE/dP is −7.4 meV per GPa. The two sides differ, so that slope is rough.", "A slope of under 1 eV in the volume is within the method's error, so even its sign is unsure.", "The remaining notes are on the crystal's structure and ground state.", "Its volume ends 7% smaller than in the measured structure from which it began. The calculation leaves out thermal and zero-point expansion."]}, "run_times": {"this_property": ["r²SCAN+rVV10 relaxation in a fixed cell, 9 runs (72 atoms, 72 k-points): from 29 s (4 steps) to 3.3 min (9 steps) on 16 vCPUs, summing to 15 min.", "r²SCAN+rVV10 single point with band energies, 3 runs (72 atoms, 21 k-points): from 12 s (bands at 24 k-points) to 24 s (bands at 23 k-points) on 16 vCPUs, summing to 59 s.", "Together these used 4.2 vCPU-hours."]}}